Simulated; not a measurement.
{"formula": "FrCrVF6", "space_group": "Imma", "property": "plasma frequency and Fermi velocity", "method": {"name": "r²SCAN+U (U = 1 eV on Cr and 1 eV on V)", "program": "The DFT code and BoltzTraP2 26.3.1", "known_error": "In our tests on 28 metals, its plasma frequencies missed the measured ones by 13% in the median and were mostly too high, most of all in the magnets Fe and FeSn, at 1.7 and 2.6 times the measured."}, "notes": ["BoltzTraP2 interpolated the bands from 298 irreducible k-points. The sums over the Fermi surface are at 300 K, without spin–orbit coupling. The plasma frequency is Drude's, unscreened. All electrons are taken to have one mean free path λ, which isn't calculated. Correlations that make electrons heavier are left out.", "These figures depend on the U, and this method can leave a real Mott insulator metallic.", "These are the figures of the magnetic order that is given, and can change much with that order.", "The remaining notes are on the crystal's structure and ground state.", "Nearly all the compounds of Fr from which the hull is built are copies of like elements' compounds, so a missing competing phase is likelier than usual.", "r²SCAN+U can choose the wrong magnetic order, or give one to a crystal that really has none."], "caution": "Some of these results are doubtful; see the notes after them.", "values": {"plasma_frequency_eV": 0.33, "rms_fermi_velocity_1e5_m_per_s": 0.72, "resistivity_times_mean_free_path_1e-16_ohm_m2": 405, "lowest_plasma_frequency_eV": 0.14, "highest_plasma_frequency_eV": 0.46, "resistivity_times_mean_free_path_along_best_axis_1e-16_ohm_m2": 278, "resistivity_times_mean_free_path_along_worst_axis_1e-16_ohm_m2": null, "spin_polarisation_of_current_percent": 100}, "structure": {"cell": {"a": 7.39, "b": 7.471, "c": 10.437}, "sites": [["Fr", "4e", 0, 0.25, 0.6233], ["Cr", "4c", 0.25, 0.25, 0.25], ["V", "4a", 0, 0, 0], ["F", "4e", 0, 0.25, 0.3066], ["F", "4e", 0, 0.25, 0.9196], ["F", "16j", 0.2052, 0.0664, 0.1258]], "relaxed_in": "r²SCAN+U (U = 1 eV on Cr and 1 eV on V)", "starting_structure": "a guess, made by putting other elements into a known structure and scaling its cell"}, "ground_state": {"method": "r²SCAN+U", "program": "dft", "energy_above_hull_meV_per_atom": 0, "magnetic_order": "ferromagnetic"}, "notes_on_the_results": {"notes": ["The plasma frequency is 0.46 eV along a, 0.31 along b and 0.14 along c, with a root mean square of 0.33.", "The resistivity times λ is 278 × 10⁻¹⁶ Ω m² along a, 315 along b and 1600 along c, with a harmonic mean of 405. A product of over 999 isn't given as a value, since it is only rough, and the k-mesh's noise can make it far too low.", "The mean plasma frequency is 0.33 eV for the majority spin and 0.00 eV for the minority spin, which add in squares. In these sums the two spins have 0.13 and 0.00 states per eV and atom. With one relaxation time, the current's spin polarisation is 100%, in favour of the majority spin.", "A plasma frequency under 0.2 eV may be mostly the k-mesh's noise.", "In this method it has few carriers, whose number rests on a slight overlap of the bands, so these figures are only rough.", "The remaining notes are on the crystal's structure and ground state.", "The lowest calculated mixture of competing phases rests on the fitted energy of Cr, with which that metal's compounds are usually off by 0.1 eV for each of its atoms, and seldom by over 0.3. Alloys and other metal-rich compounds of Cr are left out in r²SCAN+U, and one of them might lower the mixture.", "The gap depends on the magnetic order: on the k-points of the final runs in r²SCAN+U, an order with opposed spins at +4.6 meV per Cr or V atom has a gap of about 0.4 eV, where the given order has none.", "The crystal comes out as a metal with its U, which suits insulators: a U favours moments, and an order of charges or orbitals that would open a gap can be missed."]}, "run_times": {"this_property": ["r²SCAN+U single point with band energies, 5 runs (18 atoms, 384 k-points, spin-polarised): from 89 s (bands at 58 k-points) to 3.5 min (bands at 320 k-points) on 16 vCPUs, summing to 12 min.", "BoltzTraP2, band interpolation and Boltzmann transport, 3 runs (18 atoms, 7 bands): from 4 s (58 irreducible k-points) to 5 s (298 irreducible k-points) on 4 vCPUs (AMD EPYC), summing to 13 s.", "Together these used 3.1 vCPU-hours."]}}